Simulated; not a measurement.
{"material": "amorphous Hf₉₄La₆ oxide", "family": "amorphous high-κ oxides", "design": {"base": "Hf", "second": "La", "second_percent": 6, "third": null, "third_percent": 0, "fourth": null, "fourth_percent": 0, "nitrogen": 0}, "nominal_atomic_percent": {"Hf": 31.65, "La": 2.02, "O": 66.33}, "method": "One cell of this glass, which learned potentials quenched from the melt and DFT then relaxed. One cell's values scatter about the glass's. Springs kept the hot anions from pairing. So fast a quench leaves more disorder than a real glass has, and the composition may really crystallise or unmix. VASP then calculated the cells in r²SCAN+rVV10 at one k-point, without spin. A cell counts as relaxed if no force is over 0.15 eV/Å. A learned potential proposes how the ions follow a strain or a field, and directions in which it slides are pinned. That can leave one cell's modulus a fifth too high. The moduli are Voigt's averages, an upper bound. Neighbours are counted within 1.32 times the cation's usual distance to its three nearest anions, and their means are over the cations. The mean bond length averages each kind of bond's median. The formation energy is from the elements' crystals and molecules, whose runs had their own cutoff and k-meshes, with no correction. The electrons' responses are plain r²SCAN's. The spectrum is of independent electrons on a finer mesh, with the empty bands raised by HSE06's shift. Tauc's line is fitted where α is 30,000 to 200,000 per cm, and no gap is given where it ends well below the cells' lowest transitions. The index is at 633 nm, from ε∞ in a finite field, with that spectrum's dispersion.", "check_against_measurements": {"summary": "Against measurements on dense films and bulk glasses of oxides and oxynitrides, this method's mean error, and its root-mean-square error in a change, were: density 1% low and 5% (45 cases); Young's modulus 18% low and 21% (29 cases); index 1% high and 3% (34 cases); dielectric constant κ 3% low and 37% (76 cases); Tauc gap 13% low and 23% (31 cases, and 1 with no value). Over amorphous materials of all sorts, they were 1% high and 2% for 50 bond lengths, and 1% high and 13% for 53 coordination numbers. No formation energy or thermal conductivity was compared.", "properties": {"density": {"bar": "met", "least_change_taken_as_resolved": "12%"}, "Young's modulus": {"bar": "missed, with an error in a change of 21% (23% among films), against a bar of 11% and 64% for predicting no change", "least_change_taken_as_resolved": "26%"}, "refractive index": {"bar": "missed, with an error in a change of 4.1% among films, against a bar of 3.5% and 19% for predicting no change", "least_change_taken_as_resolved": "7%"}, "dielectric constant κ": {"bar": "missed, with an error in a change of 37% (45% among films), against a bar of 15% and 90% for predicting no change", "least_change_taken_as_resolved": "57%"}, "Tauc gap": {"bar": "missed, with an error in a change of 23%, against a bar of 9% and 39% for predicting no change", "least_change_taken_as_resolved": "26%"}, "mean bond length": {"bar": "missed, with an error in a change of 2.7% among films, against a bar of 2% and 22% for predicting no change", "least_change_taken_as_resolved": "4%"}, "mean coordination number": {"bar": "missed, with an error in a change of 13% (15% among films), against a bar of 10% and 69% for predicting no change", "least_change_taken_as_resolved": "17%"}}}, "atoms_in_the_cell": {"Hf": 32, "La": 2, "O": 67}, "density_g_per_cm3": 8.988, "youngs_modulus_gpa": 132.979, "mean_coordination": 6.147, "mean_bond_length_angstrom": 2.11, "formation_energy_ev_per_atom": -3.72, "static_dielectric_constant": 19.134, "refractive_index": 2.067, "tauc_gap_ev": 5.437, "bulk_modulus_gpa": 127.225, "shear_modulus_gpa": 50.151, "electronic_dielectric_constant": 4.15, "hse06_gap_between_levels_at_gamma_ev": 5.376, "failures": [], "structure_from_the_learned_potential": {"cubic_cell_side_angstrom": 10.957, "positions_angstrom": {"Hf": [[9.689, 5.339, 9.741], [4.933, 1.537, 0.913], [2.009, 0.018, 5.632], [4.136, 5.279, 6.791], [1.641, 10.638, 1.869], [2.492, 4.162, 1.842], [7.471, 0.555, 8.112], [10.38, 2.191, 7.738], [7.893, 2.707, 10.523], [0.053, 2.057, 0.409], [7.33, 8.399, 9.905], [4.193, 2.161, 7.983], [9.114, 10.888, 4.968], [5.632, 7.824, 1.69], [2.661, 7.115, 0.497], [5.983, 10.571, 4.145], [2.007, 8.046, 8.012], [5.691, 5.368, 3.686], [1.698, 0.367, 8.935], [3.492, 8.278, 4.211], [0.165, 5.191, 6.771], [3.928, 2.692, 4.297], [2.274, 4.443, 9.413], [0.179, 2.291, 4.127], [4.498, 9.946, 10.298], [10.463, 8.315, 1.086], [7.389, 5.876, 7.771], [0.645, 6.097, 3.518], [5.705, 5.324, 10.653], [5.476, 8.376, 7.126], [9.858, 8.671, 7.785], [7.998, 10.783, 1.298]], "La": [[7.515, 3.128, 5.571], [8.493, 7.301, 4.518]], "O": [[6.983, 6.937, 0.294], [8.771, 7.204, 8.899], [0.782, 1.594, 2.265], [10.78, 1.337, 9.483], [4.418, 7.894, 10.848], [10.198, 7.37, 2.789], [6.657, 7.196, 3.263], [4.596, 0.87, 4.578], [4.884, 9.246, 5.483], [9.127, 1.893, 4.2], [5.993, 3.25, 0.171], [7.203, 7.536, 6.605], [9.026, 1.513, 0.942], [2.297, 2.457, 8.828], [3.221, 0.563, 7.293], [2.413, 9.971, 3.707], [10.623, 10.192, 1.849], [8.046, 10.169, 3.31], [4.687, 6.43, 5.159], [3.797, 10.734, 1.054], [3.626, 2.422, 2.072], [2.908, 9.551, 9.183], [2.097, 1.902, 4.721], [9.041, 1.012, 6.782], [9.638, 3.729, 0.011], [8.432, 9.766, 8.63], [0.152, 0.265, 4.709], [0.508, 9.47, 8.619], [10.48, 6.692, 10.856], [4.26, 4.32, 8.768], [3.934, 3.307, 6.238], [5.891, 9.63, 8.679], [5.863, 3.327, 4.03], [2.146, 5.138, 7.268], [4.464, 1.049, 9.852], [0.865, 4.059, 3.248], [10.878, 3.254, 6.044], [7.202, 0.786, 10.26], [7.178, 10.696, 5.817], [3.875, 7.268, 7.528], [9.17, 5.003, 7.499], [10.348, 5.811, 5.043], [1.975, 7.001, 4.517], [1.418, 3.537, 0.193], [8.779, 9.113, 0.312], [0.201, 4.267, 8.752], [7.569, 4.782, 9.705], [1.531, 8.732, 0.907], [1.519, 5.968, 1.684], [6.071, 1.763, 7.427], [6.328, 0.781, 2.122], [6.318, 9.516, 0.476], [6.111, 4.702, 6.915], [6.062, 6.889, 8.922], [3.724, 7.339, 2.367], [5.558, 5.531, 1.664], [9.614, 9.101, 5.875], [8.452, 2.392, 8.63], [0.726, 0.754, 7.163], [0.219, 7.106, 7.509], [2.22, 9.064, 6.267], [3.612, 4.584, 3.499], [1.529, 0.577, 0.032], [7.527, 5.184, 4.63], [5.084, 9.261, 3.017], [2.064, 6.595, 9.579], [3.509, 5.07, 0.183]]}}, "structure_relaxed_by_dft": {"cubic_cell_side_angstrom": 10.927, "positions_angstrom": {"Hf": [[9.67, 5.328, 9.712], [4.929, 1.525, 0.927], [2.102, 0.056, 5.567], [4.116, 5.256, 6.762], [1.672, 10.622, 1.836], [2.45, 4.126, 1.84], [7.476, 0.567, 8.101], [10.392, 2.17, 7.722], [7.877, 2.716, 10.502], [0.042, 2.021, 0.413], [7.306, 8.385, 9.888], [4.195, 2.161, 7.977], [9.107, 10.855, 4.94], [5.605, 7.802, 1.684], [2.643, 7.09, 0.485], [5.923, 10.592, 4.127], [2.0, 8.021, 7.971], [5.684, 5.312, 3.674], [1.708, 0.349, 8.897], [3.487, 8.234, 4.215], [0.157, 5.174, 6.731], [3.914, 2.665, 4.295], [2.256, 4.422, 9.389], [0.169, 2.29, 4.108], [4.489, 9.919, 10.268], [10.439, 8.329, 1.064], [7.367, 5.864, 7.767], [0.632, 6.103, 3.505], [5.662, 5.29, 10.62], [5.466, 8.349, 7.127], [9.825, 8.642, 7.764], [8.007, 10.752, 1.313]], "La": [[7.572, 3.115, 5.596], [8.461, 7.293, 4.483]], "O": [[6.948, 6.904, 0.287], [8.743, 7.186, 8.896], [0.838, 1.61, 2.254], [10.749, 1.289, 9.465], [4.406, 7.871, 10.815], [10.19, 7.415, 2.784], [6.62, 7.132, 3.246], [4.348, 0.74, 4.587], [4.898, 9.205, 5.474], [9.085, 1.868, 4.163], [5.968, 3.228, 0.177], [7.198, 7.525, 6.588], [8.989, 1.542, 0.963], [2.288, 2.452, 8.795], [3.255, 0.545, 7.296], [2.396, 9.907, 3.663], [10.564, 10.253, 1.737], [8.027, 10.086, 3.308], [4.677, 6.39, 5.125], [3.793, 10.689, 1.075], [3.62, 2.399, 2.081], [2.906, 9.498, 9.153], [2.053, 1.994, 4.767], [9.052, 0.981, 6.773], [9.624, 3.728, 0.012], [8.406, 9.741, 8.617], [0.181, 0.263, 4.675], [0.503, 9.451, 8.587], [10.476, 6.698, 10.812], [4.26, 4.319, 8.762], [3.93, 3.281, 6.234], [5.878, 9.633, 8.653], [5.852, 3.244, 4.065], [2.133, 5.095, 7.237], [4.455, 1.044, 9.839], [0.816, 4.063, 3.219], [10.757, 3.25, 6.003], [7.191, 0.788, 10.263], [7.136, 10.789, 5.762], [3.855, 7.237, 7.485], [9.149, 5.009, 7.475], [10.295, 5.813, 5.018], [1.984, 6.94, 4.549], [1.394, 3.525, 0.182], [8.737, 9.089, 0.308], [0.196, 4.245, 8.71], [7.54, 4.773, 9.679], [1.531, 8.727, 0.9], [1.52, 5.956, 1.691], [6.08, 1.786, 7.433], [6.304, 0.774, 2.173], [6.294, 9.498, 0.487], [6.09, 4.705, 6.89], [6.032, 6.906, 8.879], [3.696, 7.321, 2.357], [5.524, 5.482, 1.655], [9.562, 9.07, 5.858], [8.457, 2.393, 8.611], [0.781, 0.779, 7.114], [0.208, 7.08, 7.488], [2.237, 9.063, 6.239], [3.588, 4.541, 3.504], [1.576, 0.6, 0.013], [7.515, 5.154, 4.616], [5.091, 9.219, 3.029], [2.055, 6.574, 9.533], [3.479, 5.048, 0.194]]}}, "run_times": ["melt and quench on the learned potential PET-MAD-S 1.6 (with VASP's single points, to correct its pressure), 6 runs (101 atoms): 5,408 to 8,003 s each on 4 vCPUs (AMD EPYC, Intel Xeon).", "r²SCAN+rVV10 relaxation in VASP, 6 runs (101 atoms): 375 to 3,070 s each on 16 vCPUs (AMD EPYC, Intel Xeon).", "r²SCAN response to a field in VASP, 4 runs (101 atoms): 1,286 to 3,532 s each on 16 vCPUs (AMD EPYC, Intel Xeon).", "r²SCAN+rVV10 force constants in VASP, 4 runs (101 atoms): 771 to 1,307 s each on 16 vCPUs (AMD EPYC, Intel Xeon).", "r²SCAN+rVV10 elastic constants in VASP, with no result: 1,615 s on 16 vCPUs (AMD EPYC).", "HSE06 levels in VASP, 4 runs (101 atoms): 266 to 381 s each on 16 vCPUs (AMD EPYC, Intel Xeon).", "r²SCAN optical spectrum in VASP, 4 runs (101 atoms): 659 to 1,231 s each on 16 vCPUs (AMD EPYC, Intel Xeon).", "r²SCAN+rVV10 elastic constants in VASP, 5 runs (101 atoms): 1,095 to 2,340 s each on 16 vCPUs (AMD EPYC, Intel Xeon)."]}